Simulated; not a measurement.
{"material": "SrZr₀.₅Sn₀.₅O₃/Sr₀.₅Pb₀.₅Hf₀.₇₅Ti₀.₂₅O₃ on KTaO₃(001)", "family": "junctions of perovskite oxides", "design": {"substrate": "KTaO3", "face": "001", "first": "SrZr0.5Sn0.5O3", "second": "Sr0.5Pb0.5Hf0.75Ti0.25O3"}, "junction": "SrZr₀.₅Sn₀.₅O₃/Sr₀.₅Pb₀.₅Hf₀.₇₅Ti₀.₂₅O₃ on KTaO₃(001)", "structure": "perovskite", "substrate": "KTaO₃", "face": "(001)", "method": {"program": "dft", "version": "0.2.0 for most permittivities and relaxations of superlattices", "settings": "PAW at 520 eV. Each layer is relaxed in r²SCAN as a strained bulk crystal. Its band edges are those of a dielectric-dependent hybrid, which is PBE0 with its share of exact exchange set once to the inverse of the layer's electronic permittivity in r²SCAN. r²SCAN adds the shifts from a finer k-mesh and from spin–orbit coupling. The potentials at the atoms of an r²SCAN superlattice line up the two layers, whose middles are held while the interfaces relax, and the barriers are the mean of its two interfaces'."}, "check_against_measurements": {"summary": "The barrier for holes was compared with five measured junctions (Schafranek et al., 2011; Treske et al., 2015; Baniecki et al., 2017; Kim et al., 2019; Hoffmann et al., 2026), which are too few for a verdict. Two of the five are photoemission values that their authors think 0.3 and 0.4 eV too small, and two more junctions were left out since laboratories disagree. Its mean error was 0.58 eV in a value, more than the measured values' mean size of 0.34 eV, and 0.43 eV in a change between two junctions, which beats predicting no change (0.73 eV) only through one of the five. Two barriers calculated as 1.1 eV were measured as 0.16 and 0.30 eV, and one calculated as −0.54 eV as 0.15 eV. HSE06, which hadn't been chosen beforehand, did better on the same five, with 0.37 eV in a value and 0.16 eV in a change. The barrier for electrons did worse than predicting no change, with a mean error of 1.2 eV on six junctions, whose values were derived from valence offsets and gaps, or from tunnelling fits that their authors call underestimates (Kim et al., 2017 and 2019; Cho et al., 2021). Alloys and the gaps are unchecked.", "properties": {"barrier for holes": {"bar": "missed, with too few cases, an error in a change of 0.43 eV, against a bar of 0.35 and 0.73 for predicting no change, and an error in a value of 0.58 eV, against a bar of 0.17", "least_change_taken_as_resolved": "0.75 eV"}}, "failed": {"barrier for electrons": "an error in a change of 0.83 eV, against a bar of 0.13 and 0.27 for predicting no change"}}, "warnings": "An alloy is one small ordered cell, the interfaces are undoped, and the atoms don't vibrate. Whether a layer could be grown, or would relax its strain, separate or take another structure, is untested. Each bulk layer keeps a centre of inversion, so a ferroelectric is calculated unpolarised. The superlattice's free planes can polarise. In five junctions with a titanate, barring their moves in the plane changed the r²SCAN line-up by up to 0.05 eV. Relaxed in the DFT code's r²SCAN, eleven alloys' lattice constants lay from 0.1% below to 0.8% above the interpolated ones, so an alloy's strains can be out by that much. Two B cations in equal amounts are in rock-salt order, whose gap may be far from a random alloy's. The layers share an AO plane at one interface and a BO₂ plane at the other, and the barriers are the mean of the two. Those planes leave no charge even where the cations' valences differ, so any electron gas is left out.", "definitions": "The barrier for electrons is the second layer's conduction edge less the first's, and that for holes is the first's valence edge less the second's. Of the four methods, the last is the result, and the only one that the check against measurements speaks of. The substrate only sets the lattice in the plane. Strain is positive under tension, against a lattice that in an alloy is interpolated linearly between calculated ones.", "barriers_from_the_first_layer_into_the_second_eV": {"r²SCAN": {"electrons": -1.471, "holes": -0.896}, "HSE06": {"electrons": -1.329, "holes": -1.23}, "dielectric-dependent hybrid": {"electrons": -1.549, "holes": -1.533}, "that hybrid with spin–orbit coupling": {"electrons": -1.568, "holes": -1.539}}, "calculated_alignment": "straddling (type I)", "layers": [{"material": "SrZr₀.₅Sn₀.₅O₃", "is_an_ordered_model_of_an_alloy": true, "strains_along_the_cell_vectors_in_the_plane_percent": [-2.17, -2.17], "principal_strains_in_the_plane_percent": [-2.17, -2.17], "strain_along_the_growth_percent": 2.32, "mean_bonds_A": {"Zr–O": 2.074, "Sn–O": 2.046}, "mean_B_O_B_angles_degrees": {"in the plane": 154.4, "across the plane": 174.5}, "electronic_permittivity_r2scan": 4.0, "share_of_exact_exchange": 0.25, "orbitals_of_the_edges_r2scan": {"valence": {"O 2p": 0.997}, "conduction": {"O 2s": 0.118, "O 2p": 0.095, "Zr 5s": 0.014, "Zr 4d": 0.459, "Sn 5s": 0.312}}, "gap_eV": {"r²SCAN": 4.978, "HSE06": 6.039, "dielectric-dependent hybrid": 6.804, "that hybrid with spin–orbit coupling": 6.806}, "structure_before_relaxing_A": {"symbols": ["O", "O", "O", "O", "O", "O", "O", "O", "O", "O", "O", "O", "Zr", "Sn", "Sn", "Zr", "Sr", "Sr", "Sr", "Sr"], "cell": [[5.643, 0.0, 0.0], [0.0, 5.643, 0.0], [0.0, 0.0, 8.264938]], "positions": [[1.269675, 1.551825, -0.206628], [4.091175, 1.269675, 0.206628], [1.551825, 4.373325, -0.206628], [4.373325, 4.091175, 0.206628], [0.282144, 0.0, 2.066234], [2.539356, 2.8215, 2.066234], [1.551825, 1.269675, 4.339097], [4.373325, 1.551825, 3.925841], [1.269675, 4.091175, 4.339097], [4.091175, 4.373325, 3.925841], [-0.282144, 0.0, 6.198703], [3.103644, 2.8215, 6.198703], [0.0, 0.0, 0.0], [2.8215, 2.8215, 0.0], [0.0, 0.0, 4.132469], [2.8215, 2.8215, 4.132469], [2.8215, 0.0, 2.066234], [0.0, 2.8215, 2.066234], [2.8215, 0.0, 6.198703], [0.0, 2.8215, 6.198703]]}, "structure_after_relaxing_A": {"symbols": ["O", "O", "O", "O", "O", "O", "O", "O", "O", "O", "O", "O", "Zr", "Sn", "Sn", "Zr", "Sr", "Sr", "Sr", "Sr"], "cell": [[5.643, 0.0, 0.0], [0.0, 5.643, 0.0], [0.001062, -0.02131, 8.345994]], "positions": [[1.105972, 1.718057, 8.298162], [3.904298, 1.105443, 0.076157], [1.739764, 4.516247, 8.269837], [4.53809, 3.903633, 0.047832], [0.097541, -0.030726, 2.096792], [2.72449, 2.841571, 2.076205], [1.717121, 1.071478, 4.220829], [4.560733, 1.705402, 4.09684], [1.08333, 3.916288, 4.249154], [3.926941, 4.550212, 4.125165], [5.546521, 0.009416, 6.249202], [2.919572, 2.780119, 6.269789], [0.0, 0.0, -0.0], [2.8215, 2.8215, 0.0], [0.000531, -0.010655, 4.172997], [2.822031, 2.810845, 4.172997], [2.804215, -0.013073, 2.087957], [0.017816, 2.823918, 2.08504], [2.839847, -0.008237, 6.258037], [-0.016754, 2.797772, 6.260954]]}}, {"material": "Sr₀.₅Pb₀.₅Hf₀.₇₅Ti₀.₂₅O₃", "is_an_ordered_model_of_an_alloy": true, "strains_along_the_cell_vectors_in_the_plane_percent": [-1.59, -1.59], "principal_strains_in_the_plane_percent": [-1.59, -1.59], "strain_along_the_growth_percent": 1.72, "mean_bonds_A": {"Hf–O": 2.07, "Ti–O": 1.975}, "mean_B_O_B_angles_degrees": {"in the plane": 159.6, "across the plane": 167.6}, "electronic_permittivity_r2scan": 5.24, "share_of_exact_exchange": 0.191, "orbitals_of_the_edges_r2scan": {"valence": {"O 2p": 0.757, "Pb 6s": 0.236}, "conduction": {"O 2p": 0.019, "Hf 5d": 0.207, "Ti 3d": 0.759, "Pb 6p": 0.009}}, "gap_eV": {"r²SCAN": 2.611, "HSE06": 3.48, "dielectric-dependent hybrid": 3.722, "that hybrid with spin–orbit coupling": 3.7}, "structure_before_relaxing_A": {"symbols": ["O", "O", "O", "O", "O", "O", "O", "O", "O", "O", "O", "O", "Hf", "Hf", "Hf", "Ti", "Sr", "Pb", "Sr", "Pb"], "cell": [[5.643, 0.0, 0.0], [0.0, 5.643, 0.0], [0.0, 0.0, 8.187209]], "positions": [[1.269675, 1.551825, -0.204683], [4.091175, 1.269675, 0.204683], [1.551825, 4.373325, -0.204683], [4.373325, 4.091175, 0.204683], [0.282147, 0.0, 2.046802], [2.539353, 2.8215, 2.046802], [1.551825, 1.269675, 4.298287], [4.373325, 1.551825, 3.888922], [1.269675, 4.091175, 4.298287], [4.091175, 4.373325, 3.888922], [-0.282147, 0.0, 6.140407], [3.103647, 2.8215, 6.140407], [0.0, 0.0, 0.0], [2.8215, 2.8215, 0.0], [0.0, 0.0, 4.093605], [2.8215, 2.8215, 4.093605], [2.8215, 0.0, 2.046802], [0.0, 2.8215, 2.046802], [2.8215, 0.0, 6.140407], [0.0, 2.8215, 6.140407]]}, "structure_after_relaxing_A": {"symbols": ["O", "O", "O", "O", "O", "O", "O", "O", "O", "O", "O", "O", "Hf", "Hf", "Hf", "Ti", "Sr", "Pb", "Sr", "Pb"], "cell": [[5.643, 0.0, 0.0], [0.0, 5.643, 0.0], [-0.040039, -0.027528, 8.248537]], "positions": [[1.034539, 1.720764, 8.228052], [3.889875, 1.070486, 0.174496], [1.713085, 4.544986, 8.074041], [4.568422, 3.894709, 0.020485], [0.160873, -0.153234, 2.06705], [2.626919, 2.940925, 2.111029], [1.582898, 1.285979, 4.144477], [4.266345, 1.535616, 3.927647], [1.336615, 4.079856, 4.32089], [4.020063, 4.329493, 4.10406], [5.442087, 0.125707, 6.181488], [2.976042, 2.674547, 6.137508], [-0.0, -0.0, 0.0], [2.8215, 2.8215, 0.0], [-0.02002, -0.013764, 4.124269], [2.80148, 2.807736, 4.124269], [2.799014, -0.019632, 2.155398], [0.06394, 2.851106, 2.085375], [2.803947, -0.007895, 6.09314], [-0.103979, 2.764366, 6.163162]]}}], "superlattice": {"thicknesses_A": {"Sr₀.₅Pb₀.₅Hf₀.₇₅Ti₀.₂₅O₃": 22.7, "SrZr₀.₅Sn₀.₅O₃": 27.1}, "atoms_held": [1, 3, 6, 8, 11, 14, 17, 20, 23, 26, 29, 31, 34, 36, 39, 42, 45, 48, 51, 53, 56, 59, 63, 66, 70, 73, 76, 79, 82, 85, 89, 92, 95, 98, 102, 105, 108, 111, 115, 118], "structure_before_relaxing_A": {"symbols": ["O", "O", "O", "O", "O", "O", "O", "O", "O", "O", "O", "O", "O", "O", "O", "O", "O", "O", "O", "O", "O", "O", "O", "O", "O", "O", "O", "O", "O", "O", "O", "O", "O", "Hf", "Hf", "Hf", "Hf", "Hf", "Hf", "Hf", "Hf", "Ti", "Ti", "Ti", "Sr", "Sr", "Sr", "Pb", "Pb", "Pb", "Sr", "Sr", "Pb", "Pb", "Pb", "O", "O", "O", "O", "O", "O", "O", "O", "O", "O", "O", "O", "O", "O", "O", "O", "O", "O", "O", "O", "O", "O", "O", "O", "O", "O", "O", "O", "O", "O", "O", "O", "O", "O", "O", "O", "O", "O", "O", "Zr", "Zr", "Zr", "Sn", "Sn", "Sn", "Sn", "Sn", "Sn", "Sn", "Zr", "Zr", "Zr", "Sr", "Sr", "Sr", "Sr", "Sr", "Sr", "Sr", "Sr", "Sr", "Sr", "Sr", "Sr", "Sr"], "cell": [[5.643, 0.0, 0.0], [0.0, 5.643, 0.0], [-0.106656, -0.14496, 49.807957]], "positions": [[0.967922, 1.603332, 49.787472], [1.034539, 1.720764, 8.228052], [0.9945, 1.693236, 16.476589], [3.849836, 1.042958, 8.423033], [3.809797, 1.01543, 16.67157], [1.646468, 4.427554, 49.633461], [1.713085, 4.544986, 8.074041], [1.673046, 4.517458, 16.322578], [4.528383, 3.867181, 8.269022], [4.488344, 3.839653, 16.517559], [0.160873, 5.489766, 2.06705], [0.120834, 5.462238, 10.315587], [0.080795, 5.43471, 18.564124], [2.626919, 2.940925, 2.111029], [2.58688, 2.913397, 10.359566], [2.546841, 2.885869, 18.608103], [1.582898, 1.285979, 4.144477], [1.542859, 1.258451, 12.393014], [1.50282, 1.230923, 20.641551], [4.266345, 1.535616, 3.927647], [4.226306, 1.508088, 12.176184], [4.186267, 1.48056, 20.424721], [1.336615, 4.079856, 4.32089], [1.296576, 4.052328, 12.569427], [1.256537, 4.0248, 20.817964], [4.020063, 4.329493, 4.10406], [3.980024, 4.301965, 12.352597], [3.939985, 4.274437, 20.601134], [5.442087, 0.125707, 6.181488], [5.402048, 0.098179, 14.430025], [2.976042, 2.674547, 6.137508], [2.936003, 2.647019, 14.386045], [2.895964, 2.619491, 22.634582], [0.0, -0.0, -0.0], [5.602961, 5.615472, 8.248537], [5.562922, 5.587944, 16.497074], [2.781461, 2.793972, 8.248537], [2.741422, 2.766444, 16.497074], [5.62298, 5.629236, 4.124269], [5.582941, 5.601708, 12.372806], [5.542902, 5.57418, 20.621343], [2.80148, 2.807736, 4.124269], [2.761441, 2.780208, 12.372806], [2.721402, 2.75268, 20.621343], [2.799014, 5.623368, 2.155398], [2.758975, 5.59584, 10.403935], [2.718936, 5.568312, 18.652472], [0.06394, 2.851106, 2.085375], [0.023901, 2.823578, 10.333912], [-0.016138, 2.79605, 18.582449], [2.803947, -0.007895, 6.09314], [2.763908, -0.035423, 14.341677], [5.539021, 2.764366, 6.163162], [5.498982, 2.736838, 14.411699], [5.458943, 2.70931, 22.660236], [0.995068, 1.658338, 24.722143], [0.99613, 1.637028, 33.068137], [0.997192, 1.615718, 41.414131], [3.794456, 1.024414, 24.846132], [3.795518, 1.003104, 33.192126], [3.79658, 0.981793, 41.53812], [3.904298, 1.105443, 0.076157], [1.62886, 4.456528, 24.693818], [1.629922, 4.435218, 33.039812], [1.630984, 4.413908, 41.385806], [4.428248, 3.822604, 24.817807], [4.42931, 3.801294, 33.163801], [4.430372, 3.779984, 41.509795], [4.53809, 3.903633, 0.047832], [-0.012301, 5.531244, 26.866767], [-0.011239, 5.509934, 35.212761], [-0.010177, 5.488624, 43.558755], [2.614648, 2.760542, 26.84618], [2.61571, 2.739232, 35.192174], [2.616772, 2.717921, 43.538168], [1.607279, 0.990448, 28.990804], [1.608341, 0.969138, 37.336798], [1.609403, 0.947828, 45.682792], [4.450891, 1.624373, 28.866815], [4.451953, 1.603063, 37.212809], [4.453015, 1.581753, 45.558803], [0.973488, 3.835259, 29.019129], [0.97455, 3.813949, 37.365123], [0.975612, 3.792639, 45.711117], [3.817099, 4.469183, 28.89514], [3.818161, 4.447872, 37.241134], [3.819223, 4.426562, 45.587128], [5.435617, -0.050304, 22.673183], [5.436679, -0.071614, 31.019177], [5.437741, -0.092924, 39.365171], [5.438803, -0.114234, 47.711165], [2.80973, 2.69909, 31.039764], [2.810792, 2.677779, 39.385758], [2.811854, 2.656469, 47.731752], [5.533158, 5.56197, 24.769975], [5.53422, 5.54066, 33.115969], [5.535282, 5.51935, 41.461963], [2.711658, 2.74047, 24.769975], [2.71272, 2.71916, 33.115969], [2.713782, 2.69785, 41.461963], [2.8215, 2.8215, 0.0], [5.533689, 5.551316, 28.942972], [5.534751, 5.530006, 37.288966], [5.535813, 5.508696, 45.63496], [2.712189, 2.729816, 28.942972], [2.713251, 2.708506, 37.288966], [2.714313, 2.687195, 45.63496], [2.694373, 5.548898, 26.857932], [2.695435, 5.527588, 35.203926], [2.696497, 5.506277, 43.54992], [5.550974, 2.742888, 26.855015], [5.552036, 2.721578, 35.201009], [-0.089902, 2.700268, 43.547003], [2.728943, 5.575044, 22.682018], [2.730005, -0.089267, 31.028012], [2.731067, -0.110577, 39.374006], [2.732129, -0.131887, 47.72], [5.516404, 2.716742, 31.030929], [5.517466, 2.695432, 39.376923], [5.518528, 2.674122, 47.722917]]}, "structure_after_relaxing_A": {"symbols": ["O", "O", "O", "O", "O", "O", "O", "O", "O", "O", "O", "O", "O", "O", "O", "O", "O", "O", "O", "O", "O", "O", "O", "O", "O", "O", "O", "O", "O", "O", "O", "O", "O", "Hf", "Hf", "Hf", "Hf", "Hf", "Hf", "Hf", "Hf", "Ti", "Ti", "Ti", "Sr", "Sr", "Sr", "Pb", "Pb", "Pb", "Sr", "Sr", "Pb", "Pb", "Pb", "O", "O", "O", "O", "O", "O", "O", "O", "O", "O", "O", "O", "O", "O", "O", "O", "O", "O", "O", "O", "O", "O", "O", "O", "O", "O", "O", "O", "O", "O", "O", "O", "O", "O", "O", "O", "O", "O", "O", "Zr", "Zr", "Zr", "Sn", "Sn", "Sn", "Sn", "Sn", "Sn", "Sn", "Zr", "Zr", "Zr", "Sr", "Sr", "Sr", "Sr", "Sr", "Sr", "Sr", "Sr", "Sr", "Sr", "Sr", "Sr", "Sr"], "cell": [[5.643, 0.0, 0.0], [0.0, 5.643, 0.0], [-0.106656, -0.14496, 49.807957]], "positions": [[1.008668, 1.574643, 49.77358], [1.034539, 1.720764, 8.228052], [0.997545, 1.694134, 16.477098], [3.849836, 1.042958, 8.423033], [3.812188, 1.017146, 16.670839], [1.606036, 4.375053, 49.65121], [1.713085, 4.544986, 8.074041], [1.675177, 4.518147, 16.328018], [4.528383, 3.867181, 8.269022], [4.488277, 3.84285, 16.518643], [0.145799, 5.501794, 2.056325], [0.120834, 5.462238, 10.315587], [0.081574, 5.434899, 18.569631], [2.609414, 2.933348, 2.110854], [2.58688, 2.913397, 10.359566], [2.560263, 2.879712, 18.617323], [1.595086, 1.269604, 4.140719], [1.542859, 1.258451, 12.393014], [1.530209, 1.211678, 20.650625], [4.27864, 1.550974, 3.933647], [4.226306, 1.508088, 12.176184], [4.211605, 1.496366, 20.441913], [1.317019, 4.061527, 4.303935], [1.296576, 4.052328, 12.569427], [1.245965, 4.003495, 20.817018], [4.003271, 4.343279, 4.100489], [3.980024, 4.301965, 12.352597], [3.934762, 4.288097, 20.604488], [5.446933, 0.119892, 6.177397], [5.402048, 0.098179, 14.430025], [2.965348, 2.680628, 6.131253], [2.936003, 2.647019, 14.386045], [2.927586, 2.631058, 22.641733], [0.000102, 0.00144, -0.018435], [5.602961, 5.615472, 8.248537], [5.565672, 5.590254, 16.5008], [2.781461, 2.793972, 8.248537], [2.743457, 2.767302, 16.498038], [5.622377, 5.627966, 4.114682], [5.582941, 5.601708, 12.372806], [5.549824, 5.581649, 20.631393], [2.80706, 2.802938, 4.125869], [2.761441, 2.780208, 12.372806], [2.721898, 2.759956, 20.623204], [2.800968, 5.624369, 2.135551], [2.758975, 5.59584, 10.403935], [2.726532, 5.574405, 18.65677], [0.08331, 2.856538, 2.066923], [0.023901, 2.823578, 10.333912], [-0.019554, 2.805348, 18.593266], [2.802595, -0.01108, 6.090405], [2.763908, -0.035423, 14.341677], [5.546734, 2.764206, 6.155201], [5.498982, 2.736838, 14.411699], [5.445395, 2.716064, 22.68451], [1.002119, 1.654681, 24.752238], [0.99613, 1.637028, 33.068137], [1.000629, 1.615412, 41.425058], [3.800906, 1.031932, 24.910708], [3.795518, 1.003104, 33.192126], [3.801409, 0.987098, 41.55315], [3.912643, 1.104713, 0.142576], [1.637183, 4.462406, 24.61936], [1.629922, 4.435218, 33.039812], [1.633601, 4.416871, 41.376929], [4.425483, 3.822283, 24.805109], [4.42931, 3.801294, 33.163801], [4.432915, 3.780236, 41.50177], [4.523218, 3.923992, 0.002089], [0.007956, 5.474051, 26.868163], [-0.011239, 5.509934, 35.212761], [-0.006424, 5.452406, 43.561969], [2.594959, 2.818643, 26.833438], [2.61571, 2.739232, 35.192174], [2.61182, 2.753262, 43.543943], [1.599783, 0.991527, 28.972028], [1.608341, 0.969138, 37.336798], [1.610011, 0.953086, 45.662784], [4.438269, 1.611676, 28.832008], [4.451953, 1.603063, 37.212809], [4.456021, 1.583759, 45.524007], [0.968887, 3.830624, 29.048986], [0.97455, 3.813949, 37.365123], [0.989186, 3.806371, 45.75622], [3.81526, 4.464889, 28.907703], [3.818161, 4.447872, 37.241134], [3.827847, 4.425357, 45.618524], [5.381794, 0.048843, 22.688226], [5.432775, -0.050717, 31.018189], [5.437741, -0.092924, 39.365171], [5.421543, -0.048349, 47.71678], [2.816038, 2.680849, 31.035988], [2.810792, 2.677779, 39.385758], [2.828802, 2.587062, 47.742323], [5.53235, 5.562574, 24.777849], [5.53422, 5.54066, 33.115969], [5.537325, 5.518465, 41.464004], [2.70829, 2.739967, 24.740948], [2.71272, 2.71916, 33.115969], [2.715255, 2.701324, 41.465439], [2.825389, 2.821421, 0.019749], [5.531419, 5.545235, 28.943322], [5.534751, 5.530006, 37.288966], [5.538623, 5.514268, 45.63882], [2.706371, 2.73039, 28.933844], [2.713251, 2.708506, 37.288966], [2.720329, 2.686984, 45.64499], [2.688848, 5.5354, 26.85881], [2.695435, 5.527588, 35.203926], [2.704028, 5.501505, 43.556629], [5.545388, 2.746203, 26.856148], [5.552036, 2.721578, 35.201009], [-0.081438, 2.712013, 43.546685], [2.730823, 5.583872, 22.611452], [2.724655, -0.08547, 31.025123], [2.731067, -0.110577, 39.374006], [2.735623, -0.117192, 47.72031], [5.506481, 2.705918, 31.032081], [5.517466, 2.695432, 39.376923], [5.526904, 2.671861, 47.726861]]}}, "run_times": ["r²SCAN relaxation of a strained layer in the DFT code, 4 runs (20 atoms): 60 to 200 s each on 16 vCPUs (Intel Xeon).", "r²SCAN bands and permittivity of a strained layer in the DFT code, 2 runs (20 atoms): 138 to 269 s each on 16 vCPUs (Intel Xeon).", "r²SCAN, HSE06, dielectric-dependent hybrid and spin–orbit levels of a strained layer in the DFT code, 2 runs (20 atoms): 241 to 502 s each on 16 vCPUs (Intel Xeon).", "r²SCAN relaxation of the superlattice (120 atoms): 262 s on 16 vCPUs (Intel Xeon)."]}